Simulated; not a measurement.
{"formula": "SnSO4", "space_group": "Pnma", "property": "electronic permittivity and Born charges", "method": {"name": "HSE06 perturbation theory, with the ions held, on the structure from r²SCAN+rVV10", "program": "dft", "known_error": "In our tests of HSE06 on 19 crystals without moments, the electronic permittivity was typically 2% from the measured one, and at worst 35% too low."}, "notes": ["The indices and the reflectance, at normal incidence, hold well below the gap and above the vibrations, and the polarisability is by Clausius and Mossotti's relation. A single permittivity is a mean over directions, and the single index and the reflectance follow from the mean electronic permittivity. The principal indices are listed lowest first, and the birefringence is their spread.", "Tensors have x along a and y in the plane of a and b, and a Born tensor is that of the atom at its site's listed position, with a row for each direction of the field. An element's sites are numbered in the structure's order.", "The structure's stability wasn't tested in HSE06.", "The values leave out spin–orbit coupling.", "The remaining notes are on the crystal's structure and ground state.", "The gap in r²SCAN+rVV10 is typically 20 to 30% too narrow, by our tests."], "structure": {"cell": {"a": 8.75, "b": 5.339, "c": 7.093}, "sites": [["Sn", "4c", 0.2153, 0.25, 0.2167], ["S", "4c", 0.0775, 0.25, 0.6767], ["O", "4c", 0.2014, 0.25, 0.5317], ["O", "4c", 0.4244, 0.25, 0.9037], ["O", "8d", 0.1002, 0.0229, 0.7964]], "relaxed_in": "r²SCAN+rVV10", "starting_structure": "a measured one from the Crystallography Open Database"}, "values": {"electronic_permittivity": 3.29, "refractive_index": 1.81, "principal_refractive_indices": [1.787, 1.804, 1.851], "birefringence": 0.065, "reflectance_below_the_gap": 0.084, "electronic_polarisability_Å3_per_formula_unit": 8.56, "electronic_permittivity_tensor": [[3.25, 0, 0], [0, 3.43, 0], [0, 0, 3.19]], "born_charges_e": [{"site": "Sn", "mean": 3.24, "tensor": [[3.25, 0, -0.31], [0, 3.26, 0], [-0.4, 0, 3.21]]}, {"site": "S", "mean": 4.05, "tensor": [[3.82, 0, 0.61], [0, 4.72, 0], [-0.44, 0, 3.62]]}, {"site": "O1", "mean": -1.86, "tensor": [[-1.45, 0, 0.87], [0, -1.26, 0], [0.82, 0, -2.88]]}, {"site": "O2", "mean": -1.61, "tensor": [[-2.28, 0, 0.66], [0, -1.31, 0], [0.44, 0, -1.24]]}, {"site": "O3", "mean": -1.91, "tensor": [[-1.67, 0.59, -0.11], [0.75, -2.71, 0.46], [-0.05, 0.6, -1.36]]}]}, "ground_state": {"method": "r²SCAN+rVV10", "program": "dft", "energy_above_hull_meV_per_atom": 54, "magnetic_order": "none"}, "notes_on_the_results": {"notes": ["Light that passes straight through the layers has indices of 1.787 and 1.851, which differ by 0.065."]}, "run_times": {"this_property": ["HSE06 single point (24 atoms, 12 k-points): 20 s on 16 vCPUs (AMD EPYC).", "HSE06 DFPT permittivity and Born charges with their ground state (24 atoms, 12 k-points, further k-points of its own for the field's response): 83 s on 16 vCPUs (AMD EPYC).", "Together these used 27 vCPU-minutes."]}}